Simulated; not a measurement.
{"formula": "Sc4Ir7Si6", "space_group": "Im-3m", "property": "electron–phonon coupling and superconductivity", "method": {"name": "Harmonic phonons and their coupling to the electrons by linear response in PBEsol, with spin–orbit coupling, and then the isotropic Eliashberg equations, with an assumed μ* of 0.13, the conventional value (arXiv:cond-mat/9604124), which we take at the phonons' root mean square energy", "program": "dft", "known_error": "In our tests on 11 heavy superconductors it gave 0.4 to 3.4 times the measured transition temperatures, and typically 0.8 times."}, "notes": ["The mesh of phonons stands for a supercell 14 Å wide. The electrons' smearing of 0.4 eV, with which the phonons were calculated, can hide a weak charge-density wave. For the sums over the Fermi surface, the phonons and their coupling were interpolated onto a much denser mesh.", "A transition temperature of zero means that none was found down to 0.1 K.", "It's in PBEsol since we don't run r²SCAN's linear response with spin–orbit coupling."], "caution": "Some of these results are doubtful; see the notes after them.", "structure": {"cell": {"a": 8.023}, "sites": [["Sc", "8c", 0.25, 0.25, 0.25], ["Ir", "2a", 0, 0, 0], ["Ir", "12d", 0.25, 0, 0.5], ["Si", "12e", 0.3181, 0, 0]], "relaxed_in": "r²SCAN", "starting_structure": "a calculated one from the Materials Project"}, "values": {"electron_phonon_coupling_lambda": 0.32, "lambda_by_the_element_that_moves": {"Sc": 0.08, "Ir": 0.17, "Si": 0.07}, "three_lowest_branches_share_of_lambda_percent": 8, "most_strongly_coupled_share_of_the_zone_that_gives_half_of_lambda_percent": 48, "superconducting_temperature_K": 0.0, "superconducting_temperature_at_other_mu_star_K": {"0.10": 0.19, "0.16": 0}, "superconducting_temperature_anisotropic_K": 0.0, "sommerfeld_coefficient_with_phonon_enhancement_mJ_per_K2_per_mol_of_formula_units": 24, "states_of_both_spins_at_fermi_level_per_eV_per_atom": 0.45, "plasma_energy_eV": 2.5, "root_mean_square_fermi_speed_1e6_m_per_s": 0.28, "coupling_weighted_logarithmic_mean_phonon_energy_meV": 20, "coupling_weighted_root_mean_square_phonon_energy_meV": 25, "lambda_times_mean_square_phonon_energy_meV2": 210, "phonon_energy_below_which_half_of_lambda_lies_meV": 18, "highest_phonon_energy_meV": 51}, "ground_state": {"method": "r²SCAN", "program": "dft", "energy_above_hull_meV_per_atom": 0, "magnetic_order": "none"}, "notes_on_the_results": {"notes": ["The values aren't for the structure given, but for the one to which it relaxes again in PBEsol without spin–orbit coupling, where its volume is 1.5% smaller.", "With an eighth of the points on the mesh for the Fermi surface, λ comes out within 1%. The full mesh's density of states is within 3% of the converged one. The phonons' own mesh wasn't refined."]}, "run_times": {"this_property": ["PBEsol single point, 2 runs (17 atoms): 9 s (32 k-points) and 11 s (7×7×7 k-mesh) on 4 vCPUs (AMD EPYC).", "PBEsol relaxation (17 atoms, 6×6×6 k-mesh, 5 steps): 20 s on 4 vCPUs (AMD EPYC).", "PBEsol+SOC DFPT electron–phonon coupling with its ground state, Boltzmann resistivity and Eliashberg equations (17 atoms, 4×4×4 k-mesh, 2×2×2 q-mesh, 12×12×12 fine k- and q-mesh): 49 min on 60 vCPUs (Intel Xeon).", "Together these used 50 vCPU-hours."]}}